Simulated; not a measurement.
{"formula": "Li6Si2O7", "space_group": "P-42_1m", "property": "Pockels effect", "method": {"name": "r²SCAN perturbation theory for χ⁽²⁾, the Raman tensors, the Born charges and the vibrations at Γ, in a clamped cell at 0 K and at low optical frequency", "program": "The DFT code, with our own scripts for combining those by Veithen, Gonze and Ghosez's formula", "known_error": "In our tests on ten bulk crystals with gaps over 1.5 eV in r²SCAN, a main entry was typically 16% from the measured one and 0.6 to 1.3 times it, but three or four times off against films of AlN and GaN, and other entries were rougher."}, "notes": ["r is in Voigt's notation, with x, y and z along a, b and c. Symmetry gives the entries that aren't listed, and all change sign in the inverted crystal.", "Each largest value is over all polarisations of the light and directions of the field. The field's sense, which isn't given, is the one that makes r positive, and its parts' signs follow that.", "A field E changes the refractive index n by −n³rE/2.", "A direction in square brackets is a lattice vector's.", "The remaining notes are on the crystal's structure and ground state.", "The gap in r²SCAN is typically 20 to 30% too narrow, by our tests."], "structure": {"cell": {"a": 7.693, "c": 4.83}, "sites": [["Li", "4e", 0.1109, 0.6109, 0.1854], ["Li", "8f", 0.0827, 0.136, 0.2036], ["Si", "4e", 0.3558, 0.8558, 0.3212], ["O", "2c", 0, 0.5, 0.8157], ["O", "4e", 0.3692, 0.8692, 0.656], ["O", "8f", 0.0985, 0.1635, 0.7897]], "relaxed_in": "r²SCAN", "starting_structure": "a measured one from the Crystallography Open Database"}, "values": {"largest_r_pm_per_V": 0.11, "largest_n3r_pm_per_V": 0.45, "largest_n3r_over_the_permittivity_along_the_field_pm_per_V": 0.06, "of_the_largest_r": {"light_polarised": "at θ = 49° from z and φ = 45° from x", "field": "along [111]", "electrons_part_pm_per_V": -0.07, "ions_part_pm_per_V": 0.18, "clamped_permittivity_along_the_field": 7.58, "vibrations_that_give_most": [{"frequency_cm-1": 497, "part_pm_per_V": -0.1, "kinetic_energy": "53% on O, 31% on Si and 16% on Li"}]}, "r_pm_per_V": {"r41": -0.1, "r63": -0.07}, "electrons_parts_pm_per_V": {"r41": 0.06, "r63": 0.06}, "ions_parts_pm_per_V": {"r41": -0.16, "r63": -0.13}, "refractive_indices_for_light_polarised": {"across c": 1.599, "along c": 1.606}}, "ground_state": {"method": "r²SCAN", "program": "dft", "energy_above_hull_meV_per_atom": 16, "magnetic_order": "none"}, "notes_on_the_results": {"notes": ["The electrons' response keeps r²SCAN's own gap, which is about 5.6 eV on its k-mesh, though a mesh can miss the band edges. The cell is clamped, as above its acoustic resonances, so the part that a piezoelectric strain adds is left out.", "The product n³r is largest for about the same light and field as r.", "The ratio of n³r to the clamped permittivity along the field is largest for about the same light and field as r."]}, "run_times": {"this_property": ["r²SCAN DFPT Raman tensors and χ⁽²⁾ with their ground state (30 atoms, 16 k-points, 45-point k-mesh for the density and further k-points of its own for the field's response): 52 s on 16 vCPUs (AMD EPYC).", "r²SCAN DFPT Γ-point phonons, permittivity and Born charges with their ground state (30 atoms, 45 k-points, further k-points of its own for the field's response): 2.9 min on 4 vCPUs (Intel Xeon 6975P-C).", "Together these used 26 vCPU-minutes."]}}